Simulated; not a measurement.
{"material": "CuAu(101) on ZrO₂(210) (polar orthorhombic hafnia structure)", "family": "metal films on oxides and halides", "design": {"metal": "CuAu(101)", "substrate": "o-ZrO2(210)"}, "interface": "CuAu(101) on ZrO₂(210) (polar orthorhombic hafnia structure)", "metal_structure": "L1₀", "model": "A clean film on a clean face, at 0 K. It is strained to a common cell with at least six of its atoms to a layer, and never to a smaller one or a multiple of that, even where the two lattices match, so it usually meets the face at many different sites. The work of adhesion is the work to part them, or twice the metal's surface energy if that is less. The contact angle follows from it by the Young–Dupré equation.", "method": "r²SCAN+rVV10 with PAW at 450 eV, in the DFT code. The learned potential PET-MAD searched for the face's reconstruction and the film's placing, and DFT relaxed the lowest that it found, with the ceramic's lower half held and the film's outer layers rigid. There is no dipole correction. Each material's crystal and surface energy, and an insulator's band edges, were calculated once beforehand, and aren't among this design's timed runs.", "check_against_measurements": {"summary": "The work of adhesion was compared with published wetting, mostly read at second hand (Harding 1970, Ogino 1973, Li 1992, Gladkikh 2015, and others). Nearly all is of liquid drops, whose works were divided by 0.78, the median ratio of the liquids' measured tensions to the calculated surface energies. On 46 pairs, changes were 0.73 J/m² off, against 0.84 for predicting none, but changes of substrate alone were no better than predicting none, and Fe, Co and Ni on silica came out about 1 J/m² too low. So the least change is supported only for a change of metal. A single contact angle, fitted to all pairs, does better, at 0.60. Pairs that reacted in the laboratory were left out, though some are allowed here, such as Ti on MgO. The angle was not scored, and the height and the barrier are unchecked. Three pairs that were found later, on Y₂O₃ and BaTiO₃, were missed by 0.4 to 0.6 J/m², and leave those figures nearly as they are. Only 16 of the listed crystals were compared, so the rest are unchecked, as are films of Sb, Bi and compounds.", "properties": {"work of adhesion": {"bar": "missed, with an error in a change of 0.73 J/m² where at most 0.45 was allowed, and 73% of signs right where 80% were needed", "least_change_taken_as_resolved": "0.8 J/m²"}}, "failed": {"a work of adhesion's change between two substrates": "an error in a change of 0.68 J/m², against a bar of 0.45 and 0.60 for predicting no change"}}, "warnings": ["To fit the cell, the film is strained by over 7% in one direction, far more than a thick film would hold. The work to part is that strained film's, while the metal's surface energy, which sets the contact angle and caps the work of adhesion, is the unstrained one.", "The film is perfectly ordered, and none of its elements is let gather at a face. Its contact angle is only formal."], "work_of_adhesion_J_per_m2": 1.01, "work_to_part_J_per_m2": 1.01, "work_to_part_before_sides_relax_J_per_m2": 1.29, "work_to_part_by_PET_MAD_J_per_m2": 0.66, "given_back_as_sides_relax_J_per_m2": {"film": 0.1, "ceramic": 0.19}, "contact_angle_degrees": 106, "metal_surface_energy_J_per_m2": 1.41, "ceramic_surface_energy_mean_of_both_faces_J_per_m2": 1.75, "first_layer_above_highest_ceramic_atom_angstrom": 1.99, "first_layer_to_nearest_ceramic_atom": {"Au–O": {"least_angstrom": 2.65, "mean_angstrom": 3.04, "film_atoms": 9, "film_atoms_near_the_least": 3, "near_means_within_angstrom": 0.35}, "Au–Zr": {"least_angstrom": 2.93, "mean_angstrom": 3.28, "film_atoms": 9, "film_atoms_near_the_least": 4, "near_means_within_angstrom": 0.35}, "Cu–O": {"least_angstrom": 1.95, "mean_angstrom": 2.67, "film_atoms": 9, "film_atoms_near_the_least": 4, "near_means_within_angstrom": 0.35}, "Cu–Zr": {"least_angstrom": 2.9, "mean_angstrom": 3.36, "film_atoms": 9, "film_atoms_near_the_least": 4, "near_means_within_angstrom": 0.35}}, "in_the_top_angstrom_of_a_cell_of_the_bare_face": "4 O and 2 Zr", "area_angstrom2": 116.1, "film_principal_strains": [0.0766, -0.0721], "angle_as_laid_between_film_shortest_in_plane_bond_and_face_shortest_repeat_degrees": 0.0, "k_mesh": [5, 1, 1], "electron_barrier_with_HSE06_edges_eV": 2.5, "ceramic_HSE06_gap_on_its_mesh_eV": 5.52, "barrier_range_over_the_middle_atoms_eV": 0.67, "barrier_definition": "The bulk's HSE06 conduction edge, lined up on the electrostatic potential at the slab's middle atoms, less the slab's r²SCAN+rVV10 Fermi level. The range is the span of those atoms' line-ups. That span is between single sites of a thin, relaxed slab, and isn't the mean's error. In 173 test designs the innermost atoms alone moved the mean by at most about 0.25 eV.", "bulk_HSE06_and_r2SCAN_edges_seconds_on_16_CPUs": 137, "crystals": ["ZrO₂ is indexed in Pca21, with a = 5.271 Å, b = 5.061 Å, c = 5.084 Å, as DFT relaxed it. It started from the Materials Project's entry mp-556605, which PET-MAD relaxed first.", "CuAu is indexed in P4/mmm, with a = 2.845 Å, c = 3.533 Å, as DFT relaxed it. It started from the Crystallography Open Database's entry 9004223, which PET-MAD relaxed first."], "structure_relaxed_by_PET_MAD": {"cell_angstrom": [[0.0, 5.084, 0.0], [-22.826, 0.0, 0.0], [0.0, 0.0, 28.55]], "elements": ["O", "O", "Zr", "Zr", "Zr", "Zr", "O", "O", "O", "O", "O", "O", "O", "O", "O", "O", "O", "O", "Zr", "Zr", "Zr", "Zr", "O", "O", "O", "O", "Zr", "Zr", "Zr", "Zr", "O", "O", "O", "O", "O", "O", "O", "O", "O", "O", "O", "O", "Zr", "Zr", "Zr", "Zr", "O", "O", "O", "O", "Zr", "Zr", "Zr", "Zr", "O", "O", "O", "O", "O", "O", "O", "O", "O", "O", "O", "O", "Zr", "Zr", "Zr", "Zr", "O", "O", "O", "O", "Zr", "Zr", "Zr", "Zr", "O", "O", "O", "O", "O", "O", "O", "O", "O", "O", "O", "O", "Zr", "Zr", "Zr", "Zr", "O", "O", "Cu", "Cu", "Cu", "Cu", "Cu", "Cu", "Cu", "Cu", "Cu", "Au", "Au", "Au", "Au", "Au", "Au", "Au", "Au", "Au", "Cu", "Cu", "Cu", "Cu", "Cu", "Cu", "Cu", "Cu", "Cu", "Au", "Au", "Au", "Au", "Au", "Au", "Au", "Au", "Au", "Cu", "Cu", "Cu", "Cu", "Cu", "Cu", "Cu", "Cu", "Cu", "Au", "Au", "Au", "Au", "Au", "Au", "Au", "Au", "Au", "Cu", "Cu", "Cu", "Cu", "Cu", "Cu", "Cu", "Cu", "Cu", "Au", "Au", "Au", "Au", "Au", "Au", "Au", "Au", "Au"], "positions_angstrom": [[-1.14, 0.905, 5.537], [-12.553, 0.905, 5.537], [-11.19, 2.089, 6.309], [-22.603, 2.089, 6.309], [-5.427, 0.148, 6.143], [-16.84, 0.148, 6.143], [-6.975, 1.186, 5.5], [-18.388, 1.186, 5.5], [-3.834, 1.357, 6.306], [-15.247, 1.357, 6.306], [-3.708, 3.948, 6.546], [-15.121, 3.948, 6.546], [-9.582, 0.937, 6.485], [-20.995, 0.937, 6.485], [-9.53, 3.463, 6.622], [-20.943, 3.463, 6.622], [-6.193, 3.498, 6.89], [-17.606, 3.498, 6.89], [-7.883, 2.297, 6.917], [-19.296, 2.297, 6.917], [-2.206, 0.11, 7.046], [-13.618, 0.11, 7.046], [-0.918, 3.475, 7.254], [-12.331, 3.475, 7.254], [-5.745, 0.954, 7.963], [-17.158, 0.954, 7.963], [-4.341, 2.63, 7.973], [-15.754, 2.63, 7.973], [-9.827, 4.919, 8.22], [-21.24, 4.919, 8.22], [-0.275, 0.998, 8.043], [-11.688, 0.998, 8.043], [-8.247, 1.211, 8.626], [-19.659, 1.211, 8.626], [-8.144, 3.771, 8.846], [-19.556, 3.771, 8.846], [-2.832, 1.285, 8.72], [-14.245, 1.285, 8.72], [-2.765, 3.809, 9.026], [-14.178, 3.809, 9.026], [-10.61, 3.28, 9.332], [-22.022, 3.28, 9.332], [-1.084, 2.549, 9.271], [-12.496, 2.549, 9.271], [-6.64, 0.007, 9.559], [-18.053, 0.007, 9.559], [-5.507, 3.253, 9.575], [-16.92, 3.253, 9.575], [-10.083, 0.744, 10.316], [-21.523, 0.769, 10.294], [-8.916, 2.495, 10.362], [-20.332, 2.5, 10.369], [-3.007, 0.025, 10.621], [-14.421, 0.05, 10.609], [-4.89, 0.752, 10.59], [-16.314, 0.768, 10.586], [-1.37, 1.296, 10.911], [-12.775, 1.298, 10.905], [-1.238, 3.837, 11.161], [-12.684, 3.845, 11.168], [-7.373, 1.218, 11.089], [-18.785, 1.224, 11.059], [-7.273, 3.752, 11.297], [-18.686, 3.756, 11.276], [-3.772, 3.489, 11.872], [-15.222, 3.555, 11.876], [-5.638, 2.437, 11.665], [-17.054, 2.463, 11.656], [-11.154, 0.039, 11.938], [-22.563, 0.06, 11.924], [-9.809, 3.439, 11.97], [-21.166, 3.556, 11.98], [-3.093, 0.806, 12.716], [-14.581, 0.917, 12.682], [-1.885, 2.597, 12.777], [-13.332, 2.645, 12.803], [-7.564, 4.908, 12.949], [-19.026, 4.952, 12.899], [-9.331, 0.905, 13.037], [-20.709, 1.075, 12.916], [-5.896, 0.964, 13.243], [-17.397, 1.042, 13.248], [-5.885, 3.548, 13.414], [-17.376, 3.606, 13.407], [-0.356, 1.384, 13.33], [-11.818, 1.38, 13.318], [-0.327, 3.858, 13.626], [-11.734, 3.854, 13.601], [-8.419, 3.63, 14.323], [-20.029, 3.978, 14.416], [-10.149, 2.602, 13.863], [-21.542, 2.663, 13.86], [-4.311, 4.691, 13.768], [-15.795, 4.779, 13.722], [-3.006, 3.167, 14.39], [-14.458, 3.359, 14.38], [-12.936, 5.042, 16.497], [-32.941, 6.849, 16.606], [-15.021, 8.446, 16.312], [-20.191, 4.827, 16.21], [-17.94, 6.685, 16.485], [-22.955, 8.682, 16.452], [-27.952, 5.287, 16.532], [-25.658, 7.21, 16.103], [-30.802, 8.528, 16.23], [-15.405, 5.934, 16.426], [-12.574, 7.543, 16.44], [-17.604, 4.137, 16.425], [-23.009, 6.135, 16.379], [-20.512, 7.352, 16.576], [-25.41, 4.693, 16.508], [-30.485, 5.984, 16.44], [-28.24, 7.823, 16.402], [-33.264, 4.346, 16.479], [-14.029, 6.781, 18.577], [-34.343, 8.483, 18.679], [-16.627, 5.108, 18.678], [-21.807, 6.853, 18.721], [-19.068, 8.454, 18.568], [-24.113, 5.227, 18.678], [-29.243, 6.84, 18.653], [-26.816, 8.636, 18.547], [-31.831, 5.181, 18.602], [-14.085, 4.231, 18.684], [-34.354, 5.939, 18.698], [-16.528, 7.64, 18.609], [-21.59, 4.305, 18.581], [-19.175, 5.902, 18.651], [-24.31, 7.778, 18.558], [-29.339, 4.301, 18.608], [-26.69, 6.1, 18.667], [-31.74, 7.728, 18.691], [-12.744, 5.07, 20.834], [-33.033, 6.765, 20.834], [-15.28, 8.46, 20.834], [-20.352, 5.07, 20.834], [-17.816, 6.765, 20.834], [-22.888, 8.46, 20.834], [-27.961, 5.07, 20.834], [-25.425, 6.765, 20.834], [-30.497, 8.46, 20.834], [-15.28, 5.917, 20.834], [-12.744, 7.612, 20.834], [-17.816, 9.307, 20.834], [-22.888, 5.917, 20.834], [-20.352, 7.612, 20.834], [-25.425, 9.307, 20.834], [-30.497, 5.917, 20.834], [-27.961, 7.612, 20.834], [-33.033, 9.307, 20.834], [-13.741, 6.404, 23.05], [-34.031, 8.098, 23.05], [-16.278, 4.709, 23.05], [-21.35, 6.404, 23.05], [-18.814, 8.098, 23.05], [-23.886, 4.709, 23.05], [-28.959, 6.404, 23.05], [-26.422, 8.098, 23.05], [-31.495, 4.709, 23.05], [-13.742, 8.946, 23.05], [-34.031, 5.556, 23.05], [-16.278, 7.251, 23.05], [-21.35, 8.946, 23.05], [-18.814, 5.556, 23.05], [-23.886, 7.251, 23.05], [-28.959, 8.946, 23.05], [-26.422, 5.556, 23.05], [-31.495, 7.251, 23.05]]}, "structure_relaxed_by_DFT": {"cell_angstrom": [[0.0, 5.084, 0.0], [-22.826, 0.0, 0.0], [0.0, 0.0, 28.55]], "elements": ["O", "O", "Zr", "Zr", "Zr", "Zr", "O", "O", "O", "O", "O", "O", "O", "O", "O", "O", "O", "O", "Zr", "Zr", "Zr", "Zr", "O", "O", "O", "O", "Zr", "Zr", "Zr", "Zr", "O", "O", "O", "O", "O", "O", "O", "O", "O", "O", "O", "O", "Zr", "Zr", "Zr", "Zr", "O", "O", "O", "O", "Zr", "Zr", "Zr", "Zr", "O", "O", "O", "O", "O", "O", "O", "O", "O", "O", "O", "O", "Zr", "Zr", "Zr", "Zr", "O", "O", "O", "O", "Zr", "Zr", "Zr", "Zr", "O", "O", "O", "O", "O", "O", "O", "O", "O", "O", "O", "O", "Zr", "Zr", "Zr", "Zr", "O", "O", "Cu", "Cu", "Cu", "Cu", "Cu", "Cu", "Cu", "Cu", "Cu", "Au", "Au", "Au", "Au", "Au", "Au", "Au", "Au", "Au", "Cu", "Cu", "Cu", "Cu", "Cu", "Cu", "Cu", "Cu", "Cu", "Au", "Au", "Au", "Au", "Au", "Au", "Au", "Au", "Au", "Cu", "Cu", "Cu", "Cu", "Cu", "Cu", "Cu", "Cu", "Cu", "Au", "Au", "Au", "Au", "Au", "Au", "Au", "Au", "Au", "Cu", "Cu", "Cu", "Cu", "Cu", "Cu", "Cu", "Cu", "Cu", "Au", "Au", "Au", "Au", "Au", "Au", "Au", "Au", "Au"], "positions_angstrom": [[-1.14, 0.905, 5.537], [-12.553, 0.905, 5.537], [-11.19, 2.089, 6.309], [-22.603, 2.089, 6.309], [-5.427, 0.148, 6.143], [-16.84, 0.148, 6.143], [-6.975, 1.186, 5.5], [-18.388, 1.186, 5.5], [-3.834, 1.357, 6.306], [-15.247, 1.357, 6.306], [-3.708, 3.948, 6.546], [-15.121, 3.948, 6.546], [-9.582, 0.937, 6.485], [-20.995, 0.937, 6.485], [-9.53, 3.463, 6.622], [-20.943, 3.463, 6.622], [-6.193, 3.498, 6.89], [-17.606, 3.498, 6.89], [-7.883, 2.297, 6.917], [-19.296, 2.297, 6.917], [-2.206, 0.11, 7.046], [-13.618, 0.11, 7.046], [-0.918, 3.475, 7.254], [-12.331, 3.475, 7.254], [-5.745, 0.954, 7.963], [-17.158, 0.954, 7.963], [-4.341, 2.63, 7.973], [-15.754, 2.63, 7.973], [-9.827, 4.919, 8.22], [-21.24, 4.919, 8.22], [-0.275, 0.998, 8.043], [-11.688, 0.998, 8.043], [-8.247, 1.211, 8.626], [-19.659, 1.211, 8.626], [-8.144, 3.771, 8.846], [-19.556, 3.771, 8.846], [-2.832, 1.285, 8.72], [-14.245, 1.285, 8.72], [-2.765, 3.809, 9.026], [-14.178, 3.809, 9.026], [-10.61, 3.28, 9.332], [-22.022, 3.28, 9.332], [-1.084, 2.549, 9.271], [-12.496, 2.549, 9.271], [-6.64, 0.007, 9.559], [-18.053, 0.007, 9.559], [-5.507, 3.253, 9.575], [-16.92, 3.253, 9.575], [-10.084, 0.737, 10.3], [-21.53, 0.77, 10.271], [-8.916, 2.488, 10.358], [-20.333, 2.495, 10.369], [-3.001, 0.028, 10.624], [-14.418, 0.055, 10.612], [-4.889, 0.752, 10.574], [-16.315, 0.769, 10.574], [-1.363, 1.302, 10.908], [-12.767, 1.296, 10.898], [-1.233, 3.842, 11.144], [-12.689, 3.846, 11.162], [-7.37, 1.223, 11.086], [-18.781, 1.231, 11.049], [-7.272, 3.76, 11.299], [-18.682, 3.764, 11.266], [-3.769, 3.491, 11.865], [-15.229, 3.567, 11.867], [-5.638, 2.434, 11.665], [-17.052, 2.466, 11.657], [-11.159, 0.038, 11.936], [-22.563, 0.071, 11.921], [-9.825, 3.419, 11.949], [-21.151, 3.582, 11.965], [-3.087, 0.804, 12.694], [-14.6, 0.937, 12.663], [-1.881, 2.597, 12.768], [-13.342, 2.65, 12.806], [-7.553, 4.904, 12.962], [-19.032, 4.956, 12.89], [-9.34, 0.886, 13.02], [-20.707, 1.107, 12.864], [-5.872, 0.953, 13.225], [-17.402, 1.047, 13.236], [-5.874, 3.533, 13.421], [-17.386, 3.608, 13.408], [-0.35, 1.389, 13.334], [-11.831, 1.376, 13.32], [-0.323, 3.872, 13.6], [-11.732, 3.86, 13.588], [-8.417, 3.596, 14.275], [-20.065, 4.032, 14.4], [-10.158, 2.593, 13.833], [-21.54, 2.681, 13.832], [-4.295, 4.673, 13.758], [-15.806, 4.785, 13.712], [-2.983, 3.166, 14.378], [-14.447, 3.39, 14.361], [-12.916, 5.038, 16.397], [-32.963, 6.805, 16.596], [-15.028, 8.446, 16.262], [-20.173, 4.851, 16.201], [-17.934, 6.714, 16.45], [-22.992, 8.654, 16.439], [-27.974, 5.267, 16.524], [-25.652, 7.278, 16.142], [-30.813, 8.504, 16.165], [-15.392, 5.932, 16.42], [-12.602, 7.544, 16.453], [-17.598, 4.171, 16.408], [-22.966, 6.112, 16.348], [-20.506, 7.386, 16.548], [-25.411, 4.75, 16.466], [-30.502, 5.964, 16.432], [-28.263, 7.802, 16.369], [-33.251, 4.295, 16.475], [-14.045, 6.784, 18.546], [-34.336, 8.45, 18.653], [-16.628, 5.136, 18.651], [-21.826, 6.859, 18.67], [-19.06, 8.457, 18.52], [-24.097, 5.232, 18.62], [-29.229, 6.828, 18.61], [-26.83, 8.663, 18.492], [-31.847, 5.204, 18.575], [-14.071, 4.234, 18.617], [-34.382, 5.904, 18.638], [-16.524, 7.666, 18.557], [-21.582, 4.302, 18.538], [-19.186, 5.907, 18.593], [-24.333, 7.791, 18.521], [-29.353, 4.294, 18.565], [-26.678, 6.125, 18.609], [-31.727, 7.747, 18.631], [-12.74, 5.064, 20.769], [-33.03, 6.759, 20.769], [-15.276, 8.454, 20.769], [-20.349, 5.064, 20.769], [-17.812, 6.759, 20.769], [-22.885, 8.454, 20.769], [-27.957, 5.064, 20.769], [-25.421, 6.759, 20.769], [-30.493, 8.454, 20.769], [-15.276, 5.912, 20.769], [-12.74, 7.606, 20.769], [-17.812, 9.301, 20.769], [-22.885, 5.912, 20.769], [-20.349, 7.606, 20.769], [-25.421, 9.301, 20.769], [-30.493, 5.912, 20.769], [-27.957, 7.606, 20.769], [-33.03, 9.301, 20.769], [-13.738, 6.398, 22.985], [-34.027, 8.092, 22.985], [-16.274, 4.703, 22.985], [-21.346, 6.398, 22.985], [-18.81, 8.092, 22.985], [-23.883, 4.703, 22.985], [-28.955, 6.398, 22.985], [-26.419, 8.092, 22.985], [-31.491, 4.703, 22.985], [-13.738, 8.94, 22.985], [-34.027, 5.55, 22.985], [-16.274, 7.245, 22.985], [-21.346, 8.94, 22.985], [-18.81, 5.55, 22.985], [-23.883, 7.245, 22.985], [-28.955, 8.94, 22.985], [-26.419, 5.55, 22.985], [-31.491, 7.245, 22.985]]}, "run_times": ["search of a film's placings with PET-MAD (168 atoms): 183 s on 16 vCPUs (AMD EPYC).", "r²SCAN+rVV10 relaxation of a slab, 5 runs (72 to 168 atoms): 80 to 476 s each on 16 vCPUs (AMD EPYC).", "r²SCAN+rVV10 levels of a slab (168 atoms): 459 s on 16 vCPUs (Intel Xeon)."]}